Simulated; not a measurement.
{"formula": "V6C2N", "space_group": "P-3m1", "property": "electric field gradients and quadrupole couplings", "method": {"name": "r²SCAN", "program": "dft", "known_error": "In our tests on 74 crystals, 83 quadrupole couplings of various elements lay typically 10% from the measured ones, and within 25% four times in five, though small ones can be far off."}, "notes": ["The gradients are for atoms at rest. Vzz is the tensor's principal value of largest size. A coupling is the size of eQVzz/h, for the isotope's tabulated quadrupole moment Q (Stone, IAEA, INDC(NDS)-0833, 2021). A site's number counts its element's sites in the structure's order."], "caution": "Some of these results are doubtful; see the notes after them.", "structure": {"cell": {"a": 8.599, "c": 4.475}, "sites": [["V", "6i", 0.1116, 0.8884, 0.2533], ["V", "6i", 0.221, 0.779, 0.7425], ["V", "6i", 0.4466, 0.5534, 0.2569], ["C", "6g", 0.3338, 0, 0], ["N", "1a", 0, 0, 0], ["N", "2d", "1/3", "2/3", 0.5023]], "relaxed_in": "r²SCAN", "starting_structure": "a calculated one from the Alexandria database"}, "values": {"sites": {"V1": {"Vzz_1e21_V_per_m2": 2.26, "asymmetry": 0.49, "Vzz_axis": "at 76° to its shortest bond (to C)", "isotope": "51V", "quadrupole_coupling_size_MHz": 2.84, "highest_NQR_line_MHz": 0.593}, "V2": {"Vzz_1e21_V_per_m2": 4.29, "asymmetry": 0.84, "Vzz_axis": "at 74° to its shortest bond (to N)", "isotope": "51V", "quadrupole_coupling_size_MHz": 5.39, "highest_NQR_line_MHz": 1.07}, "V3": {"Vzz_1e21_V_per_m2": 3.68, "asymmetry": 0.99, "isotope": "51V", "quadrupole_coupling_size_MHz": 4.63, "highest_NQR_line_MHz": 0.887}, "C": {"Vzz_1e21_V_per_m2": 0.22, "asymmetry": 0.24}, "N1": {"Vzz_1e21_V_per_m2": 0.17, "asymmetry": 0.0, "isotope": "14N", "quadrupole_coupling_size_MHz": 0.084, "highest_NQR_line_MHz": 0.063}, "N2": {"Vzz_1e21_V_per_m2": 0.0}}}, "ground_state": {"method": "r²SCAN", "program": "dft", "energy_above_hull_meV_per_atom": 5, "magnetic_order": "none"}, "notes_on_the_results": {"notes": ["By Löwdin's projections, V1's d orbitals hold 3.87 electrons, and dxy + dx²−y² − (dxz + dyz)/2 − dz² is +0.08, with z along the axis of Vzz; V2's d orbitals hold 3.90 electrons, and dxy + dx²−y² − (dxz + dyz)/2 − dz² is −0.09, with z along the axis of Vzz; V3's d orbitals hold 3.90 electrons, and dxy + dx²−y² − (dxz + dyz)/2 − dz² is −0.11, with z along the axis of Vzz. These counts move charge from anions to cations, so they compare only between sites with like neighbours, and to about 0.03 electron. A positive imbalance makes Vzz more positive, but uneven p orbitals, which aren't counted, often outweigh it.", "At N2, Vzz is under 0.005 in size, and is counted as zero.", "At C and N1, a coarser mesh of k-points may change the gradient by up to a quarter, or by 0.04 × 10²¹ V/m² where it is small.", "Where the asymmetry is near 1, Vzz's sign and axis say little."]}, "run_times": {"this_property": ["r²SCAN single point with electric field gradients, 2 runs (27 atoms): 11 s (360 k-points) and 19 s (243 k-points) on 16 vCPUs.", "r²SCAN single point (27 atoms, 360 k-points): 60 s on 16 vCPUs (Intel Xeon).", "Together these used 24 vCPU-minutes."]}}